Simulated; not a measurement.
{"material": "amorphous As₉Se₅₁Te₄₀", "nominal_atomic_percent": {"As": 9.0, "Se": 51.0, "Te": 40.0}, "how_its_cells_were_made": "A learned potential (a NEP) cooled 6 melts of about 100 atoms (starting temperature 1200 K) at 0.7 K/ps, under 0.3 GPa, and another, PET-MAD, annealed them. VASP, in r²SCAN+rVV10 without spin, then relaxed each glass's atoms and volume at 0 K. The melts were cooled under a load, which was chosen to bring six trial glasses near their measured densities. So fast a quench leaves more disorder than a real glass has, and the composition may really crystallise or unmix.", "cell": "Number 6 of 6. One cell's values scatter about the glass's.", "atoms_in_the_cell": {"As": 10, "Se": 52, "Te": 41}, "structure": {"method": "A learned potential's quench, last relaxed in r²SCAN+rVV10 by our DFT code.", "cubic_cell_side_angstrom": 15.015, "positions_angstrom": {"As": [[12.55, 1.53, 13.27], [12.37, 12.21, 13.68], [0.11, 5.63, 9.86], [5.63, 8.16, 12.49], [4.94, 13.14, 9.88], [3.62, 10.41, 2.31], [9.23, 5.16, 8.2], [8.88, 8.89, 3.64], [0.18, 14.38, 11.98], [12.22, 5.1, 6.7]], "Se": [[9.08, 10.32, 11.15], [11.83, 7.27, 2.65], [11.18, 13.92, 14.91], [12.76, 6.28, 9.97], [8.07, 5.66, 2.5], [14.75, 12.8, 13.77], [6.03, 2.68, 1.84], [2.55, 14.13, 12.26], [6.14, 13.65, 12.05], [7.5, 2.77, 12.68], [12.23, 0.24, 11.27], [2.88, 11.68, 4.2], [9.91, 9.78, 1.72], [14.98, 1.59, 13.08], [9.93, 0.59, 11.63], [6.87, 7.73, 7.54], [11.08, 3.52, 8.14], [13.36, 5.81, 3.71], [13.54, 2.43, 1.55], [13.94, 8.62, 5.78], [5.57, 13.68, 1.69], [6.99, 10.3, 4.15], [1.49, 9.24, 14.58], [12.7, 7.25, 13.82], [8.02, 3.77, 1.12], [12.09, 3.98, 4.54], [2.62, 1.72, 9.98], [14.77, 6.08, 13.63], [1.33, 14.88, 4.95], [3.98, 8.74, 10.92], [4.19, 3.34, 0.52], [11.82, 3.86, 12.64], [11.57, 13.12, 6.0], [3.82, 5.97, 5.93], [3.56, 2.46, 4.38], [4.97, 5.87, 13.26], [2.63, 12.68, 7.67], [0.79, 7.31, 6.4], [6.04, 14.59, 8.26], [5.96, 11.46, 13.12], [9.84, 0.43, 3.22], [7.34, 7.39, 10.92], [1.17, 7.47, 8.7], [10.25, 6.53, 6.5], [3.4, 8.14, 3.19], [6.57, 1.26, 4.79], [7.62, 3.98, 6.9], [12.98, 10.65, 0.48], [14.95, 3.93, 8.18], [14.24, 13.39, 2.94], [12.12, 0.42, 6.49], [1.36, 10.6, 1.46]], "Te": [[14.38, 14.99, 0.95], [4.1, 10.88, 6.54], [0.94, 6.92, 0.71], [6.04, 3.74, 8.95], [1.36, 3.8, 4.14], [6.78, 1.25, 10.43], [14.56, 1.67, 5.19], [10.93, 11.9, 10.29], [3.3, 14.94, 6.67], [9.13, 6.6, 12.55], [12.19, 11.85, 2.56], [3.11, 14.44, 1.45], [2.71, 5.4, 12.14], [10.79, 10.03, 5.2], [5.59, 8.27, 5.06], [7.06, 7.56, 1.09], [4.38, 6.99, 0.94], [7.82, 11.14, 14.92], [2.96, 11.35, 11.85], [4.77, 6.47, 8.3], [9.72, 9.57, 13.47], [2.42, 3.45, 8.09], [8.87, 13.12, 3.4], [3.61, 1.1, 14.33], [5.16, 4.47, 4.22], [4.2, 3.02, 11.49], [9.5, 9.65, 7.55], [9.84, 1.36, 5.59], [0.75, 3.57, 1.39], [5.97, 10.74, 9.12], [11.32, 5.98, 0.5], [13.93, 9.77, 11.71], [14.97, 10.97, 5.77], [7.92, 12.0, 7.43], [13.37, 12.22, 7.58], [9.14, 13.73, 9.4], [0.87, 11.06, 10.13], [9.07, 13.73, 13.49], [6.2, 13.92, 4.21], [9.47, 3.81, 11.5], [12.7, 8.75, 9.48]]}}, "density": {"method": "The volume that VASP's r²SCAN+rVV10 gave after the learned potential's quench.", "known_error": "It was about 4% under the measured density in 32 chalcogenide glasses and films.", "g_per_cm3": 4.95}, "thermal_conductivity": {"method": "Calculated by the harmonic theory of Allen and Feldman, in r²SCAN+rVV10 without spin, by our plane-wave PAW DFT code. That relaxed the cell's atoms again at its volume, to 0.003 eV/Å, and found its force constants by perturbation theory, at 300 eV and Γ. They were interpolated to 4×4×4 wavevectors, with the long-ranged forces of the Born charges. A mode's diffusivity sums its couplings to the others by the heat flux, and we gave that sum's delta function a Gaussian's standard deviation of 0.29 meV, which is four spacings of the lower half of the modes. The modes have Bose–Einstein statistics, and the structure is frozen at every temperature. Anharmonicity, the long free paths of sound waves, any electrons' heat and a film's interfaces are left out.", "known_error": "It usually reads low, and it failed its check on changes. For about 35 chalcogenide glasses and films at room temperature, it gave a median of about 0.75 of the measured value, and 0.6 to 1.15 for eight in ten. Most bulk selenides read about 0.7, as did Ge₂Sb₂Te₅, the best-measured film, while one laboratory's films and two Te-rich glasses mostly read high. It followed the changes among bulk Ge–Ga–Se glasses, but among like tellurides it did worse than assuming none. Other temperatures are unchecked, and many such glasses soften or crystallise below 600 K.", "cautions": ["Some of these results are doubtful; see the notes after them."], "at_300_k_w_per_m_k": 0.14, "along_x_y_and_z_at_300_k_w_per_m_k": [0.15, 0.149, 0.12], "by_temperature_w_per_m_k": {"100 K": 0.132, "150 K": 0.137, "200 K": 0.138, "250 K": 0.139, "300 K": 0.14, "400 K": 0.14, "500 K": 0.141, "600 K": 0.141}, "notes_on_the_results": {"cautions": ["In this cell, some interpolated modes away from Γ are imaginary, and are left out."]}}, "dielectric_response": {"method": "Perturbation theory in r²SCAN+rVV10 by our DFT code, on one shifted k-point, with the ions' part from the harmonic modes at Γ. One soft mode can dominate that part in a cell.", "known_error": "These weren't checked against measurements, and defect levels in a quenched cell's gap can inflate them. In 99 chalcogenide cells the electronic constant was a median 6% above that of a method in VASP, and the static one 9%. In this cell, the program warned that the k-points may be too few for this response.", "electronic_dielectric_constant": 12.5, "static_dielectric_constant": 160.0, "mean_born_charges_e": {"As": 1.95, "Se": -1.11, "Te": 0.94}}, "run_times": ["r²SCAN+rVV10 relaxation, perturbation theory with a field and Allen–Feldman sums in our DFT code (103 atoms): 3,452 s on 16 vCPUs (AMD EPYC)."]}